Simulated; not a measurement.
{"property": "core-level binding energies and their shifts (XPS)", "surface": "bare Cu₂O(111)", "species": "SiCl4 (silicon tetrachloride), after a reaction on the surface. It is split into Cl3Si (bonded to the surface's Cu and O) and Cl (bonded to the surface's Cu). Within the adsorbate 1 Si–Cl bond opened.", "structure_from": "r²SCAN+rVV10 in our DFT code relaxed it, after a search with a learned potential. That search was for the whole adsorbate and met this product on the way, so other products may lie lower, and the barrier to it wasn't calculated.", "series": ["Core levels of the products of the adsorption of the chlorosilanes on bare Cu₂O(111), changing the number of Cl", "Core levels of the products of the adsorption of the methylchlorosilanes on bare Cu₂O(111), changing the number of Cl", "Core levels of the products of the adsorption of the compounds SiX4 on bare Cu₂O(111), changing the ligands", "Core levels of the products of the adsorption of the compounds MCl4 on bare Cu₂O(111), changing the central atom M", "Core levels of the products of the adsorption of SiCl4 on bare oxides, changing the oxide"], "slab": "The slab was cut from the bulk crystal, with 4 trilayers, of which the lowest 2 are held. Its back is bare and relaxed. Here its cell has 32 O, 64 Cu, Si and 4 Cl in all, on 1.24 nm², which makes 0.81 of the added species per nm². This is the stoichiometric face, whose singly bonded Cu have sunk sideways, 1.6 Å from their sites, and move easily. A face without them may be more stable, and wasn't tried. The clean face is metastable, as a rearranged form of a slab of 96 atoms lies about 0.1 eV lower in r²SCAN+rVV10.", "definition": "A binding energy is the energy that takes one electron out of that atom's core shell, with the other electrons relaxed and the nuclei held, as in the main line of an X-ray photoelectron spectrum (XPS). It counts from the clean face's vacuum level, with the substrate's own lines held where they are on the clean face, as spectra are aligned in practice. A measured spectrum counts from the sample's Fermi level, and so lies several eV lower, so it's the distances between the lines here, the substrate's included, that compare with one. A shift is this line less the other, so that a positive one is a higher binding energy. Its initial-state part is the change in the depth of the shell's Kohn–Sham level without a hole, and its final-state part is the rest, which is negative where the hole is better screened. Satellites, multiplets and vibrations are left out.", "method": "Plane-wave PAW DFT in VASP 6.6.1, in r²SCAN, HSE06 and PBEsol, all on that one structure, with a cutoff of 450 eV, real-space projectors, Gaussian smearing of 0.05 eV, the Γ point, and the Coulomb kernel cut off across the vacuum. The PAW files are O, Cu, Si_GW and Cl_GW. Each energy is the difference of two self-consistent total energies, with and without the hole (ΔSCF). The hole is spherical and has no spin, and the rest of the core is frozen. The runs have no spin. The electron leaves the slab. Our own classical correction turns the thin slab, with a hole in every cell, into a thick solid with one hole. It treats the hole as a charge in a layered dielectric (after Komsa and Pasquarello, Phys. Rev. Lett. 110, 095505, 2013), whose permittivity is the slab's own answer to a field in r²SCAN. With a hole the bands' fillings are held, with few or no empty bands, so VASP's warnings of too few bands and of their order are expected. The energy is minimised until a step gains under 3 meV, or for at most 16 steps (twice, if those still gain over 30), in PBEsol from the ground state's orbitals, and then in each other functional from the last one's. That aims at the state which grows out of the ground state, though where the hole pulls an empty level down, electrons can drift into it. Charges are Bader's, from critic2, and count the hole's own. They're only a rough guide to a shift, since a hole makes its atom's basin swell, and the border between two atoms of one element moves easily. So a species' gain of Bader electrons overstates what the hole draws from the slab, most of all where its atom is bonded to the surface. A bond here is a distance within about 0.4 Å of the sum of two covalent radii.", "scale": "The calculation gives only differences, so each functional is made to match one measured line of each element, which no shift depends on: Si 2p3/2 at 107.1 eV in SiH4 gas (our estimate from the 107.3 eV that Ozaki et al., 2016 give for Si 2p, which we take for the doublet's centre); Cl 2p3/2 at 207.39 eV in HCl gas (as given by Beach, 1985); Cu 2p3/2 at 932.7 eV from the Fermi level in copper (as given by the X-Ray Data Booklet), with HSE06 made to match r²SCAN on Cu(hfac)(vtms) gas instead; O 1s at 539.9 eV in H2O gas (as given by Ozaki et al., 2016). ", "known_errors": "Our lab check was on OH, water and small molecules on oxides, half of them on TiO₂. r²SCAN missed 14 measured shifts between two lines of one element in one sample by 0.30 eV on average, or 11% of their mean size (HSE06 by 0.31 eV and PBEsol by 0.29 eV), and by 1.1 at most, and had the right sign in 14 of the 14 of 0.2 eV or more. It missed 4 distances between lines of unlike elements by 0.34 eV on average, or 0.16% (HSE06 by 0.26 eV and PBEsol by 0.53 eV), and by 0.5 at most. That met our own marks. It had no case like this one, with such a species on this sort of substrate, so these values' errors may be larger. A transition metal's own line in a compound is less sure: r²SCAN missed 6 measured shifts of Ti, Cr, Fe and Co between gases by 0.45 eV on average, or 18% (HSE06 by 0.30 eV). The scale of Cu is set in a metallic crystal, and carries over to other materials less well. On such scales r²SCAN's binding energies of gases were off from measurements by -0.1 to +0.1 eV for Sn, -1.2 to -0.3 eV for Ti, -1.1 to -0.3 eV for Cr, +0.3 to +0.4 eV for Fe and +0.2 to +0.9 eV for Co (at most 0.3%), and no other element was tested. A distance between such a line and another element's has that error too, and shifts between like compounds should be surer. On the molecules by which we chose the PAW files, r²SCAN's shifts differed on average from those of all-electron PySCF, whose whole core relaxes, by 0.18 eV for Si (7%; 6 molecules; 0.11 eV in the final-state part alone), 0.09 eV for Cl (3%; 7 molecules; 0.03 eV in the final-state part alone), 0.09 eV for Cu (16%; 3 molecules; 0.10 eV in the final-state part alone) and 0.03 eV for O (2%; 8 molecules; 0.05 eV in the final-state part alone). In tests on a few insulators and semiconductors, a line moved by 0.03 eV on average and 0.16 at most with the holes twice as far apart, at the same coverage (21 holes, in PBEsol); by 0.03 eV on average and 0.10 at most with a thicker slab (9 holes, in PBEsol); by 0.01 eV on average and 0.08 at most with a finer k-mesh (15 holes, in PBEsol); by 0.03 eV on average and 0.13 at most with a cutoff of 600 eV and exact projectors (9 holes, in r²SCAN). Between our thin slabs of one compound, the distance of the substrate's own lines from each other varies by up to about 0.4 eV (0.7 in SrTiO₃). No shift of a surface species from a free molecule was checked against measurements, and such a one also has the error of the face's vacuum level. The lines are for this coverage, and include the field of the species in the other cells. In three PBEsol tests outside metals, a quarter of the coverage moved a line by 0.14 to 0.37 eV, or 14 to 27% of the species' change to the vacuum level. A line also depends on its structure: bonds 0.02 Å shorter moved one molecule's Hf 4f by 0.22 eV.", "substrate": {"about": "Its own lines are of a hole on one atom near the clean slab's middle, which is only 4 Å under its outermost atoms, moved by their initial-state shifts to the mean of that element's atoms there.", "binding_energy_eV": {"Cu 2p3/2": {"r²SCAN": 937.39, "HSE06": 937.46, "PBEsol": 937.4}, "O 1s": {"r²SCAN": 535.73, "HSE06": 535.67, "PBEsol": 536.01}}, "standard_deviation_of_those_atoms'_levels_in_r²SCAN_eV": {"Cu": 0.1, "O": 0.0}, "electronic_permittivity_in_the_slab's_middle_in_r²SCAN": 10.0, "change_of_the_vacuum_level_from_the_clean_face's_in_r²SCAN_eV": -0.08}, "lines": [{"line": "Si 2p3/2", "atom": "Si1", "which_is": "Si in Cl3Si, bonded to 3 Cl, and to O of the surface", "atoms_like_it_with_itself": 1, "bond_lengths_ang": {"Cl": [2.01, 2.01, 2.12], "surface O": [1.61]}, "height_over_the_clean_face's_outermost_heavy_atom_ang": 1.6, "doubt": "Its energy was slow to settle, probably as electrons drifted into a level that the hole pulls down. So every functional's value may include some or all of that transfer, and a measured line may be split, or lie higher. ", "binding_energy_eV": {"r²SCAN": 108.64, "HSE06": 108.86, "PBEsol": 108.4}, "shifts": [{"from": "free SiCl4's Si bonded to 4 Cl", "eV": {"r²SCAN": -1.56, "HSE06": -1.41, "PBEsol": -1.58}, "initial-state_part_in_r²SCAN_eV": 0.24, "final-state_part_in_r²SCAN_eV": -1.8}], "in_r²SCAN": {"bader_charge_without_and_with_the_hole_e": [2.97, 2.51], "species'_gain_of_bader_electrons_with_the_hole": 0.47, "correction_for_the_hole's_images_already_included_eV": 2.54}}, {"line": "Cl 2p3/2", "atom": "Cl2", "which_is": "Cl, bonded to Cu of the surface", "atoms_like_it_with_itself": 1, "bond_lengths_ang": {"surface Cu": [2.1]}, "height_over_the_clean_face's_outermost_heavy_atom_ang": 1.3, "binding_energy_eV": {"r²SCAN": 203.09, "HSE06": 203.05, "PBEsol": 203.17}, "shifts": [{"from": "free SiCl4's Cl bonded to Si", "eV": {"r²SCAN": -3.63, "HSE06": -3.67, "PBEsol": -3.52}, "initial-state_part_in_r²SCAN_eV": -1.27, "final-state_part_in_r²SCAN_eV": -2.36}], "in_r²SCAN": {"bader_charge_without_and_with_the_hole_e": [-0.58, 0.04], "species'_gain_of_bader_electrons_with_the_hole": 0.33, "correction_for_the_hole's_images_already_included_eV": 2.44}}, {"line": "Cl 2p3/2", "atom": "Cl3", "which_is": "Cl in Cl3Si, bonded to Si, and to Cu of the surface", "atoms_like_it_with_itself": 1, "bond_lengths_ang": {"Si": [2.12], "surface Cu": [2.24]}, "height_over_the_clean_face's_outermost_heavy_atom_ang": 1.5, "doubt": "Its energy was slow to settle, probably as electrons drifted into a level that the hole pulls down. So every functional's value may include some or all of that transfer, and a measured line may be split, or lie higher. ", "binding_energy_eV": {"r²SCAN": 205.88, "HSE06": 205.95, "PBEsol": 205.81}, "shifts": [{"from": "free SiCl4's Cl bonded to Si", "eV": {"r²SCAN": -0.83, "HSE06": -0.77, "PBEsol": -0.88}, "initial-state_part_in_r²SCAN_eV": 1.18, "final-state_part_in_r²SCAN_eV": -2.01}], "in_r²SCAN": {"bader_charge_without_and_with_the_hole_e": [-0.69, -0.05], "species'_gain_of_bader_electrons_with_the_hole": 0.27, "correction_for_the_hole's_images_already_included_eV": 2.56}}, {"line": "Cl 2p3/2", "atom": "Cl4", "which_is": "Cl in Cl3Si, bonded to Si", "atoms_like_it_with_itself": 2, "bond_lengths_ang": {"Si": [2.01]}, "height_over_the_clean_face's_outermost_heavy_atom_ang": 2.1, "doubt": "Its energy was slow to settle, probably as electrons drifted into a level that the hole pulls down. So every functional's value may include some or all of that transfer, and a measured line may be split, or lie higher. ", "binding_energy_eV": {"r²SCAN": 205.55, "HSE06": 205.58, "PBEsol": 205.49}, "shifts": [{"from": "free SiCl4's Cl bonded to Si", "eV": {"r²SCAN": -1.17, "HSE06": -1.14, "PBEsol": -1.21}, "initial-state_part_in_r²SCAN_eV": 0.41, "final-state_part_in_r²SCAN_eV": -1.58}], "in_r²SCAN": {"bader_charge_without_and_with_the_hole_e": [-0.72, 0.01], "species'_gain_of_bader_electrons_with_the_hole": 0.23, "correction_for_the_hole's_images_already_included_eV": 2.67}}, {"line": "Cu 2p3/2", "atom": "Cu5", "which_is": "surface Cu bonded to O, and to Cl of the species", "atoms_like_it_with_itself": 1, "bond_lengths_ang": {"O": [1.89], "species Cl": [2.24]}, "height_over_the_clean_face's_outermost_heavy_atom_ang": -0.7, "binding_energy_eV": {"r²SCAN": 937.82, "HSE06": 937.95, "PBEsol": 937.81}, "shifts": [{"from": "the substrate's own line", "eV": {"r²SCAN": 0.43, "HSE06": 0.49, "PBEsol": 0.41}, "initial-state_part_in_r²SCAN_eV": -0.26, "final-state_part_in_r²SCAN_eV": 0.69}], "in_r²SCAN": {"bader_charge_without_and_with_the_hole_e": [0.49, 1.04], "correction_for_the_hole's_images_already_included_eV": 2.25}}, {"line": "Cu 2p3/2", "atom": "Cu6", "which_is": "surface Cu bonded to O, and to Cl of the species", "atoms_like_it_with_itself": 1, "bond_lengths_ang": {"O": [1.85], "species Cl": [2.1]}, "height_over_the_clean_face's_outermost_heavy_atom_ang": -0.7, "binding_energy_eV": {"r²SCAN": 937.7, "HSE06": 937.8, "PBEsol": 937.71}, "shifts": [{"from": "the substrate's own line", "eV": {"r²SCAN": 0.31, "HSE06": 0.33, "PBEsol": 0.31}, "initial-state_part_in_r²SCAN_eV": 0.15, "final-state_part_in_r²SCAN_eV": 0.16}], "in_r²SCAN": {"bader_charge_without_and_with_the_hole_e": [0.5, 1.04], "correction_for_the_hole's_images_already_included_eV": 2.22}}, {"line": "O 1s", "atom": "O7", "which_is": "surface O bonded to 3 Cu, and to Si of the species", "atoms_like_it_with_itself": 1, "bond_lengths_ang": {"Cu": [1.95, 1.98, 2.05], "species Si": [1.61]}, "height_over_the_clean_face's_outermost_heavy_atom_ang": 0.1, "binding_energy_eV": {"r²SCAN": 537.32, "HSE06": 537.35, "PBEsol": 537.42}, "shifts": [{"from": "the substrate's own line", "eV": {"r²SCAN": 1.58, "HSE06": 1.68, "PBEsol": 1.41}, "initial-state_part_in_r²SCAN_eV": 0.73, "final-state_part_in_r²SCAN_eV": 0.85}], "in_r²SCAN": {"bader_charge_without_and_with_the_hole_e": [-1.44, -0.9], "correction_for_the_hole's_images_already_included_eV": 2.41}}], "agreement_of_the_functionals": {"shifts_whose_sign_they_agree_on": 7, "shifts_whose_sign_they_disagree_on": 0, "their_mean_span": "0.12 eV, or 9% of the shifts' mean size"}, "clean_face's_top_atoms'_binding_energies_in_r²SCAN_eV": ["O bonded to 3 Cu, 0.0 Å deep: 535.11", "Cu bonded to 2 O, 0.7 Å deep: 937.66", "O bonded to 4 Cu, 1.1 Å deep: 536.13", "Cu bonded to O, 1.2 Å deep: 937.54", "O bonded to 4 Cu, 2.5 Å deep: 535.58"], "structure": {"about": "In Å, with z along the outward normal. The atoms with lines are numbered, and the rest of the species and the slab's nearest atoms follow.", "cell_ang": [[11.965, 0.0, 0.0], [-5.982, 10.362, 0.0], [0.0, 0.0, 22.0]], "atoms": ["Si1 0.00 0.00 0.00", "Cl2 -3.57 0.11 -0.34", "Cl3 2.12 0.05 -0.06", "Cl4 -0.54 1.86 0.53", "Cu5 2.48 0.29 -2.25", "Cu6 -3.77 0.71 -2.34", "O7 -0.49 -0.41 -1.48", "Cl -0.47 -1.38 1.38", "O -4.05 0.91 -4.15", "O 2.02 0.94 -3.97", "Cu 0.57 -1.61 -2.59", "Cu -2.07 -1.30 -2.26", "Cu -1.18 1.02 -2.76", "Cu 5.06 0.31 -2.33", "Cu 3.62 -2.07 -2.38", "Cu 3.46 0.03 -4.73", "Cu -2.48 0.11 -4.72", "Cu -5.15 -1.92 -2.26", "Cu -5.53 3.11 -2.21", "Cu -2.54 3.48 -2.39", "Cu -5.52 -0.03 -4.77", "O -7.01 2.12 -2.67", "Cu 0.51 0.13 -4.66", "Cu -4.05 2.65 -4.77", "O 1.96 -2.86 -2.67", "Cu -8.36 3.31 -2.25", "O -6.79 -1.39 -1.75", "O -3.44 -2.53 -2.66", "O -0.82 2.91 -2.67", "Cu 2.07 2.66 -4.65", "O -4.10 4.03 -1.65"]}, "run_times": ["the ground state of a slab in VASP, in PBEsol and then r²SCAN and then HSE06, with its answer to a field (101 atoms): 2,656 s on 16 vCPUs (Intel Xeon).", "a core hole of a slab in VASP, in PBEsol and then r²SCAN and then HSE06, 7 runs (101 atoms): 1,427 to 2,537 s each on 16 vCPUs (AMD EPYC, Intel Xeon)."]}